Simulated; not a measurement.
{"formula": "La3CuSnSe7", "space_group": "P6_3", "property": "point defect", "of": {"defect": "N on Se's site", "site": ["Se", "2b", "1/3", "2/3", 0.1865]}, "method": {"name": "r²SCAN+rVV10 supercell at one k-point, searched from several starting structures in PBEsol, corrected for its size, and set against HSE06's band edges", "program": "VASP 6.6.1, with our DFT code for the band edges and the permittivity, and pydefect 0.10.1 for the correction", "known_error": "Twenty-four acceptors' levels were 0.26 eV from measured ones on average, and mostly too deep, and localised holes were up to 0.8 eV too deep; formation energies were 0.5 eV off for Schottky and Frenkel pairs, nearly all in halides, and a like calculation of neutral oxygen vacancies was 0.8 eV off."}, "notes": ["N₂ is taken as no richer than at 1000 K and 1 bar, and all else is at 0 K.", "Only the nearest neighbours are listed, so longer bonds may be left out.", "The remaining notes are on the crystal's structure and ground state.", "r²SCAN+rVV10 puts Cu's and Ag's filled d levels too high, so such a compound's gap is typically 0.6 to 1.1 eV too narrow, and can close."], "caution": "Some of these results are doubtful; see the notes after them.", "values": {"host_band_gap_eV": 2.18, "stable_charges": [0, -1], "further_charges_may_be_stable": true, "transition_levels": [{"charges": "0/-1", "above_valence_band_eV": 0.58, "below_conduction_band_eV": 1.6, "kind": "hole localised at the defect"}], "formation_energy_with_fermi_level_at_valence_band_top_eV": {"0": 2.97, "-1": 3.55}, "formation_energy_with_fermi_level_in_mid_gap_eV": 2.46, "growth_for_these_energies": {"favours_the_defect": "most", "chemical_potentials_from_elements_at_0_K_eV": {"N": -1.03, "Se": -0.81}, "in_equilibrium_with": ["elemental Cu", "N₂ gas at 1000 K and 1 bar", "solid La₂Se₃ (structure by analogy)", "solid SnSe from the Materials Project"]}, "unpaired_electrons": {"0": 1, "-1": 0}, "capture_of_a_carrier": {"charge_before": 0, "captures": "electron", "zero_phonon_line_eV": 1.6, "relaxation_energy_eV": 0.3, "mean_phonon_energy_meV": 17, "huang_rhys_factor": 18.0, "classical_barrier_to_nonradiative_capture_eV": 1.38, "emission_peak_if_radiative_eV": 1.3, "emission_width_at_300_K_eV": 0.3}}, "structure": {"cell": {"a": 10.719, "c": 6.313}, "sites": [["La", "6c", 0.1372, 0.3561, 0], ["Cu", "2a", 0, 0, 0.4624], ["Sn", "2b", "1/3", "2/3", 0.5805], ["Se", "2b", "1/3", "2/3", 0.1865], ["Se", "6c", 0.0858, 0.5702, 0.7452], ["Se", "6c", 0.099, 0.2532, 0.475]], "relaxed_in": "r²SCAN+rVV10", "starting_structure": "a calculated one from the Materials Project"}, "ground_state": {"method": "r²SCAN+rVV10", "program": "our DFT code", "energy_above_hull_meV_per_atom": 0, "magnetic_order": "none"}, "notes_on_the_results": {"notes": ["Charges from +1 to −1 were calculated, in a supercell of 48 atoms whose images lie 10.7 Å apart. There, at one mean-value k-point, away from Γ, VASP relaxed twelve defect structures with PBEsol, and then, with r²SCAN+rVV10, the best at each charge that the defect held. A relaxation stops, often at its first step in the second functional, once it is predicted to gain under 4 meV more in the first or 8 meV in the second, and that gain is counted. One that runs out of steps may have up to 50 meV left. The size correction (after Kumagai and Oba) uses a static permittivity of 15.6 to 19.4 by axis. Of three sites it is on the one that is lowest at a charge of −1, by 0.11 and 0.24 eV in PBEsol. Its other charges were started only there, and on another site its levels may differ.", "Aligned by the mean electrostatic potential, HSE06's valence-band top lies 0.35 eV below r²SCAN+rVV10's, and its conduction-band bottom 0.24 eV above r²SCAN+rVV10's, whose gap is 1.59 eV with the supercell's settings. These values leave out spin–orbit coupling, which narrows the ground state's gap by 0.08 eV. Unless it is said below, a deep level stays put while those edges move, so its depth changes by that edge's shift.", "At the level (0/−1) the hole is localised on a single Cu (one with 3 Se neighbours). Its energy is taken from the orbital that it empties, in the distorted cell with that orbital filled, since r²SCAN would spread it out, and moves with the valence-band top from r²SCAN to HSE06. It isn't known whether the defect can turn positive, since no starting structure put a second hole into the first one's distortion.", "At a charge of −1, it has 1 Sn at 2.03 Å and 2 La at 2.40 to 2.48 Å, where Se had 1 Sn at 2.49 Å and 3 La at 3.14 Å (of which 1 La is now 3.75 Å away), and lies 0.5 Å off the site. At a charge of 0 the defect has the localised hole. 52% of its orbital is on one Cu, with 30% in all on three Se nearby. The Cu's 3 bonds to Se, of 2.35 to 2.39 Å, change by between −0.06 and +0.01 Å.", "At a charge of 0 the defect can capture an electron from the conduction-band bottom, which frees 1.60 eV. The atoms then move, by 4.2 amu^½ Å in mass-weighted distance, and give 0.30 eV to phonons, so the emission peaks at 1.30 eV. Of that relaxation, 0.12 eV is the correction for the cell's size, mostly for the ions' polarisation beyond it. The motion and its forces are only those within the cell. By the forces that set off that motion, the phonons' mean energy is 17 meV, and so the Huang–Rhys factor is 18. That makes the band 0.17 eV wide at half its height in the cold, and 0.30 eV at 300 K. The two states' parabolas cross 1.4 eV up, which is the classical barrier to capture without light. Any error in HSE06's gap passes into these energies. Stiff modes rule the phonons' mean energy, so the Huang–Rhys factor is a lower bound. In our tests in GaN, this method's emission peaks were 0.15 to 0.9 eV too low."]}, "run_times": {"this_property": ["Our DFT code, r²SCAN single point, 2 runs (24 atoms): 25 s (36 k-points) and 38 s (96 k-points) on 4 vCPUs (Intel Xeon 6975P-C).", "Our DFT code, r²SCAN single point with band energies, 3 runs (24 atoms): from 46 s (45 k-points, bands at 4 k-points) to 82 s (36 k-points, bands at 38 k-points) on 4 vCPUs (AMD EPYC), summing to 3.1 min.", "Our DFT code, HSE06 single point with band energies (24 atoms, 36 k-points, bands at 3 k-points): 8.8 min on 32 vCPUs (AMD EPYC).", "Our DFT code, r²SCAN DFPT Γ-point phonons, permittivity and Born charges with their ground state (24 atoms, 45 k-points, further k-points of its own for the field's response): 54 min on 4 vCPUs (AMD EPYC 7R43).", "pydefect, finite-size charge corrections, 18 runs: 2 to 3 s each on 4 vCPUs (AMD EPYC), summing to 43 s.", "Its runs, timed or not, include those on the perfect crystal, and any on an element, but not those behind its hull of competing phases."]}}